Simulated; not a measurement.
{"formula": "Na6PoO5", "space_group": "I4mm", "property": "refractive index and optical absorption", "method": {"name": "r²SCAN with spin–orbit coupling, by independent particles, with the shift that would give HSE06's gap without the coupling, and without excitons, local fields or phonons", "program": "dft", "known_error": "In our tests it missed 15 measured gaps of compounds of Tl, Pb or Bi by 0.4 eV on average, mostly too low, and eight refractive indices were 4% too high."}, "notes": ["Each transition is smeared by 0.1 eV, which limits how well an onset is placed.", "The remaining notes are on the crystal's structure and ground state.", "Nearly all the compounds of Po from which the hull is built are copies of like elements' compounds, so a missing competing phase is likelier than usual.", "Without spin–orbit coupling, the gap in r²SCAN of a compound of Pb, Bi or Po can be far wider than the real one, as it is in PbTe and Bi₂Te₃.", "With spin–orbit coupling a gap in r²SCAN is usually too narrow, so it needn't be nearer the real one than the gap without."], "values": {"refractive_index_at_long_wavelengths": 1.94, "electronic_permittivity": 3.78, "refractive_index_at_589_nm": 2.09, "refractive_index_at_589_nm_by_polarisation": {"across c": 2.07, "along c": 2.12}, "birefringence_at_long_wavelengths": 0.009, "birefringence_at_589_nm": 0.046, "abbe_number": null, "onset_of_direct_absorption_at_1_per_μm_eV": 2.7, "onset_above_band_gap_eV": 0.05, "onset_of_direct_absorption_at_10_per_μm_eV": 2.83, "direct_absorption_at_589_nm_per_μm": 0, "efficiency_of_an_ideal_solar_cell_0.5_μm_thick_by_direct_absorption_percent": 8.5}, "structure": {"cell": {"a": 7.864, "c": 5.515}, "sites": [["Na", "4b", 0, 0.5, 0], ["Na", "8c", 0.199, 0.199, 0.0947], ["Po", "2a", 0, 0, 0.6566], ["O", "2a", 0, 0, 0.2719], ["O", "8d", 0.2752, 0, 0.7579]], "relaxed_in": "r²SCAN", "starting_structure": "a guess, made by putting other elements into another crystal's structure, with its cell estimated from like compounds, by learned potentials and a fit to DFT's volumes"}, "ground_state": {"method": "r²SCAN", "program": "dft", "energy_above_hull_meV_per_atom": 25, "magnetic_order": "none"}, "notes_on_the_results": {"notes": ["Every transition is moved up by 0.61 eV, which without the coupling would make the least direct gap 3.23 eV, as in HSE06. The coupling narrows r²SCAN's least direct gap by 0.53 eV, to 2.09 eV, which the shift makes 2.70 eV. It narrows r²SCAN's band gap by 0.43 eV, and the same change turns the 3.08 eV in HSE06 into 2.65 eV.", "All polarisations reach 1 per μm together, at 2.70 eV.", "Up to 10 eV, the mean ε₂, smoothed by 0.1 eV, has 5 peaks, of which the lowest in energy and the most prominent are 2.3 at 3.0 eV, 3.7 at 5.2 eV, 3.6 at 6.9 eV and 2.7 at 9.5 eV.", "The mean index rises by 0.2187 from 656 to 486 nm, for an Abbe number of 5.0, which doesn't count, since the crystal absorbs at or near those wavelengths.", "Sunlight (AM1.5G) offers 4.5 mA/cm² above the band gap of 2.65 eV, of which a film 500 nm thick on a mirror, with no reflection at its front, absorbs 3.9 by direct transitions. With only the radiative loss of a perfect absorber with that gap, a film's efficiency would be 8.5%.", "Without the coupling, by the same functional and shift, absorption would reach 1 per μm at 3.23 eV, which is 0.15 eV above its band gap of 3.08 eV; the spread between polarisations would be 0.50 eV; the index at 589 nm would be 2.00; the Abbe number would be 11.1; a film's efficiency would be 2.5%."]}, "run_times": {"this_property": ["r²SCAN single point (12 atoms, 48 k-points): 8 s on 4 vCPUs (Intel Xeon).", "HSE06 single point with band energies (12 atoms, 4×4×4 k-mesh, bands at 1 k-point): 17 s on 16 vCPUs (Intel Xeon).", "r²SCAN+SOC single point with band energies (12 atoms, 48 k-points, with a search for the band edges over many further k-points): 95 s on 16 vCPUs (Intel Xeon).", "r²SCAN+SOC single point with independent-particle optics (12 atoms, 5×5×5 k-mesh, 25×25×25 k-mesh for the optics, 74 empty bands): 39 min on 32 vCPUs (Intel Xeon).", "r²SCAN single point with independent-particle optics (12 atoms, 5×5×5 k-mesh, 25×25×25 k-mesh for the optics, 37 empty bands): 6.0 min on 16 vCPUs (Intel Xeon).", "r²SCAN single point with independent-particle optics (12 atoms, 96 k-points, 37 empty bands, k·p interpolation between the k-points): 3.1 min on 4 vCPUs (Intel Xeon).", "Together these used 23 vCPU-hours."]}}